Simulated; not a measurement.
{"formula": "TiVRuAl", "space_group": "F-43m", "property": "optical response and colour of a metal", "method": {"name": "r²SCAN", "program": "dft", "known_error": "In our tests on 21 metals, its reflectance near 633 nm missed the measured one by 4 percentage points in the median, but by 19 to 28 in copper, TiN and AuAl₂, and in an earlier test by 38 in VN."}, "notes": ["The spectrum is that of independent particles, without local fields or spin–orbit coupling. The free electrons' damping isn't calculated, but taken as 0.1 eV. The transitions between bands are smeared by 0.1 eV, and their lifetimes, which would smooth peaks and dips, are left out.", "A reflectance is a flat surface's at normal incidence, and the colour is that of its mirror reflection in daylight. They and ε are means over polarisations. The film is free-standing and has that mean ε, and the sunlight is AM1.5G. The sphere is far smaller than the wavelength, and a value for a range is a mean over photon energy. The dip is the lowest clear local minimum from 390 to 750 nm, and its place is only rough.", "These are the figures of the magnetic order that is given, and can change much with that order. The plasma energy and colour can be far off if the moments are false.", "The lowest plasmon is taken as the first energy at which ε₁ rises through zero with an ε₂ under 2, or under 5 if that zero is sharp. The strongest peak of energy loss can lie far higher. Over 8 eV ε₁ often grazes zero, so the plasmon can be many eV wide, and another zero could have counted. Its energy hasn't been tested against measurement.", "The remaining notes are on the crystal's structure and ground state.", "r²SCAN can give a metal moments that are too large, or that the real one lacks, and can choose the wrong order."], "values": {"unscreened_plasma_energy_of_free_electrons_eV": 3.53, "lowest_plasmon_eV": 18.73, "interband_onset_eV": null, "reflectance_percent": {"450 nm": 60, "550 nm": 51, "633 nm": 49, "650 nm": 49}, "permittivity_at_633_nm": {"ε1": 15, "ε2": 20}, "dip_in_reflectance": {"wavelength_nm": 600, "reflectance_percent": 47}, "interband_ε2": {"0.5 eV": 23, "0.75 eV": 9.3, "1 eV": 9.3, "1.25 eV": 9.7, "1.5 eV": 15, "2 eV": 19, "3 eV": 29, "5 eV": 8.5}, "colour_CIELAB": {"L*": 76, "a*": -1, "b*": -8, "C*": 8}, "sunlight_absorbed_by_an_opaque_piece_percent": 49, "daylight_through_a_10_nm_film_percent": 18, "absorption_of_a_small_sphere_in_water_um2_per_um3": {"400 to 700 nm": 6.6, "700 to 1350 nm": 3.1}, "mean_interband_ε2_from_800_to_2500_nm": 12}, "structure": {"cell": {"a": 6.142}, "sites": [["Ti", "4a", 0, 0, 0], ["V", "4c", 0.25, 0.25, 0.25], ["Ru", "4d", 0.75, 0.75, 0.75], ["Al", "4b", 0.5, 0.5, 0.5]], "relaxed_in": "r²SCAN", "starting_structure": "a calculated one from the Alexandria database"}, "ground_state": {"method": "r²SCAN", "program": "dft", "energy_above_hull_meV_per_atom": 46, "magnetic_order": "ferromagnetic"}, "notes_on_the_results": {"notes": ["The mean ε₁ first rises through zero at 0.80 eV, but with an ε₂ of 11 that is too damped to count as a plasmon. The lowest zero that is sharp, or has little loss, is the plasmon at 18.73 eV.", "Up to 8 eV, the mean ε₂ of the transitions between bands has a local peak of 36 at 2.7 eV. It is already over 1 at 0.3 eV, the lowest energy that is looked at, so no onset is given. A clear window, in which it stays under 1 just above the plasmon, is looked for only where the plasmon lies under 5 eV.", "Between 0.5 and 5 eV, a small sphere of it in water absorbs with its most prominent peak at 0.78 eV, where its cross-section for each volume is 7.3 μm² per μm³ and ε is −2.0 + 11i. By 5 eV that cross-section has risen further, to 56. The sphere's plasmon needs ε₁ near −3.5 and a small ε₂."]}, "run_times": {"this_property": ["r²SCAN single point with independent-particle optics (4 atoms, 16×16×16 k-mesh, 58 bands, k·p interpolation between the k-points, spin-polarised): 1.7 min on 4 vCPUs (Intel Xeon)."]}}